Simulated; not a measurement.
{"material": "amorphous SiO₂/largely crystalline HfO₂ with an oxide layer of 75% Al and 25% Y", "family": "dipole layers between amorphous silica and largely crystalline hafnia", "design": {"dopant": "Al", "codopant": "Y", "share": 25}, "added_cations_1e14_per_cm2": {"Al": 5.44, "Y": 1.81}, "method": "Learned potentials made this structure. NEP89 quenched the two films, and PET-MAD relaxed them, and then, with every mass set to 25 u, melted the middle of the stack at 5000 K, held it at 3200 K for 4.5 ps, cooled it to 1400 K in 9 ps and then to 100 K, and relaxed it. r²SCAN at 500 eV (PAW, Γ point, dipole correction) then relaxed it for up to 12 steps, towards 0.12 eV/Å. Atoms tagged 0 stayed where the potentials put them, and those tagged 2 moved as one body. The undoped stacks' and crystalline oxides' values were calculated beforehand in the DFT code, with the same PAW files. A threshold shift is the vacuum step of a blank, which is the same stack with a layer of HfO₂, less this stack's.", "check_against_measurements": "This method missed its check: for six elements, differences between mean shifts were 0.32 V off, where 0.25 was allowed and predicting no change gives 0.44. That supports a large change's direction, and not its size. The other quantities are unchecked. Measured with Al alone, in other stacks: +40 mV for each 10¹⁴/cm² (Suarez-Segovia et al., IEEE Electron Device Letters), and +0.12 V for 0.56 nm of its oxide (Zheng et al., IEEE Transactions on Electron Devices, 2022). Measured with Y alone, in other stacks: −0.14 V for 0.1 nm of its oxide, and −0.22 V for 0.7 nm (Zheng et al., IEEE Transactions on Electron Devices, 2022).", "limits": "There is no silicon channel, gate metal or fixed charge, and the layer was put at the interface by hand. The potentials have no explicit long-range electrostatics. PET-MAD's energies favour large dipoles more than r²SCAN's do, so it probably exaggerates differences between layers. The slab's free faces can set its gap. The melt's height is fixed by an assumed volume for each oxide, which the added thickness mostly repeats.", "note": "This is one small glass. Its step scatters from glass to glass by 0.6 to 1.2 V, depending on the layer, so only the mean of many is a prediction. A state's shares are as the DFT code divides it among the atoms, and another division would give other shares.", "zero_of_the_shifts": "The blank only adds HfO₂ to HfO₂, which should shift nothing, yet its vacuum step lies 0.26 ± 0.05 V from that of the stack with no layer, for an unknown cause. So the zero of these shifts is unsure by about that much, and those from the blank were mostly more negative than the measured ones. This layer's mean shift is negative from the blank and positive from the stack with no layer, so the calculation doesn't show which way it moves a threshold.", "threshold_shift_of_all_cells_V": {"mean": -0.074, "standard_error": 0.081, "cells": 128, "mean_from_the_stack_with_no_layer": 0.19}, "r2SCAN": {"vacuum_step_hafnia_less_silica_eV": -1.345, "slab_gap_eV": 4.261, "highest_filled_state_shares": {"O": 0.94, "Si": 0.01, "Hf": 0.03, "Al": 0.0, "Y": 0.01}, "lowest_empty_state_shares": {"O": 0.39, "Si": 0.0, "Hf": 0.61, "Al": 0.0, "Y": 0.0}, "threshold_shift_V": -0.484, "largest_force_left_eV_per_angstrom": 1.358, "dopants": {"Al": {"effective_coordination_number": 4.5, "oxygen_bond_angstrom": 1.842, "share_of_its_oxygens_on_Si": 0.13, "share_of_its_oxygens_on_Hf": 0.83}, "Y": {"effective_coordination_number": 5.18, "oxygen_bond_angstrom": 2.296, "share_of_its_oxygens_on_Si": 0.17, "share_of_its_oxygens_on_Hf": 0.75}}, "Si_O_Si_bridges": 46, "oxygens_on_one_Si": 5, "O_O_bonds": 0}, "structure_from_the_learned_potentials": {"cell_angstrom": [10.5, 10.5, 29.0], "elements": "O O Si O O Si O O O O Si Si O Si O O Si Si Si O Si O O O Si Si O O O O Si Si O O O O Si O O O O O Si O Si Si O Si O O O O Si O O O O O O O O Si O Si Si Si O O Si O O O O O Hf O O O O O O Hf Hf Hf Hf O Hf Hf O O O O O O O Hf O Hf O O O O O O Hf O Hf Hf O O Hf O Hf O O O O O Hf Hf Hf O O Hf O O O Hf O O O Hf Hf O O Hf O O O O Hf Hf O O O O O Al O O O Al Al O Y Al O Al O O O O Y Al", "tags": "10011100110111100111001010010100011010000001010000110001011001111111010121122121211112211111222221211221122211222122111111112222111221221211222211111111111111111111", "positions_angstrom": [[0.377, 9.075, 10.447], [4.109, 6.675, 7.548], [1.584, 4.051, 8.071], [8.677, 0.534, 14.911], [6.29, 7.807, 11.761], [2.048, 4.306, 11.339], [2.352, 7.379, 5.795], [8.678, 5.124, 7.688], [4.207, 2.128, 10.028], [8.296, 3.76, 9.657], [1.629, 8.667, 6.516], [7.743, 7.703, 11.067], [1.206, 8.133, 12.742], [1.824, 9.023, 9.671], [7.449, 0.471, 12.592], [1.655, 8.47, 8.142], [7.398, 9.168, 8.604], [2.412, 7.331, 11.943], [8.907, 0.64, 13.303], [5.16, 1.973, 12.483], [3.836, 0.393, 6.373], [2.869, 3.189, 7.603], [3.744, 7.536, 12.853], [0.127, 3.354, 7.907], [5.269, 8.166, 12.935], [7.943, 5.652, 6.324], [7.91, 9.407, 5.504], [8.633, 0.535, 17.856], [6.96, 10.434, 7.684], [2.682, 7.88, 10.46], [5.672, 6.67, 7.968], [6.789, 10.482, 6.063], [5.194, 10.15, 5.823], [2.572, 10.432, 9.889], [5.126, 9.762, 13.116], [5.534, 3.272, 6.73], [10.377, 8.755, 11.963], [0.074, 8.82, 6.028], [6.182, 8.06, 8.664], [6.534, 6.389, 6.637], [7.602, 4.289, 5.452], [2.514, 9.981, 6.121], [3.943, 3.288, 6.374], [5.3, 10.252, 10.237], [9.007, 8.393, 6.23], [5.912, 0.66, 13.064], [3.984, 0.674, 7.979], [2.973, 6.073, 6.542], [8.116, 2.613, 7.355], [3.692, 1.853, 5.619], [1.085, 3.479, 12.35], [1.72, 4.212, 9.737], [9.042, 3.619, 8.203], [3.614, 4.779, 5.72], [7.008, 1.477, 5.419], [7.77, 6.162, 10.533], [8.846, 6.849, 5.677], [1.89, 5.832, 11.852], [9.971, 3.938, 14.605], [8.65, 8.45, 7.828], [5.913, 5.393, 8.936], [4.11, 0.536, 9.586], [9.554, 2.053, 12.932], [0.263, 2.896, 13.638], [4.803, 2.983, 11.238], [7.042, 4.809, 10.0], [7.934, 9.04, 10.134], [6.123, 3.907, 10.998], [7.038, 2.917, 6.189], [9.967, 10.032, 12.83], [1.665, 5.462, 7.293], [9.381, 4.023, 17.848], [0.492, 6.055, 23.575], [6.37, 7.425, 18.695], [2.622, 4.332, 19.486], [8.132, 7.796, 21.566], [5.412, 0.801, 21.761], [6.728, 6.151, 16.429], [8.177, 2.545, 23.52], [4.014, 9.552, 19.815], [0.487, 2.555, 23.58], [5.401, 9.278, 18.353], [2.519, 7.805, 19.353], [0.357, 5.852, 17.404], [5.11, 5.994, 17.92], [0.485, 9.558, 23.581], [6.885, 4.296, 23.148], [8.091, 7.996, 19.566], [9.364, 9.649, 19.947], [6.228, 4.318, 14.478], [4.247, 5.757, 15.984], [3.851, 7.838, 17.758], [8.132, 4.294, 21.562], [8.177, 9.542, 23.526], [5.412, 4.301, 21.758], [1.634, 7.806, 23.152], [0.162, 0.803, 21.764], [2.452, 0.974, 19.477], [2.882, 7.812, 21.565], [4.06, 2.562, 19.949], [0.778, 1.214, 17.925], [8.132, 0.793, 21.568], [5.412, 7.804, 21.76], [9.367, 2.438, 19.862], [5.305, 2.512, 18.268], [0.16, 7.806, 21.765], [4.296, 2.552, 22.047], [6.883, 7.797, 23.15], [9.001, 8.21, 17.798], [3.716, 3.01, 15.552], [1.632, 0.806, 23.155], [8.182, 6.04, 23.521], [9.548, 2.55, 22.049], [6.92, 2.195, 19.448], [5.736, 2.549, 23.575], [2.928, 9.557, 23.525], [1.408, 3.96, 17.644], [1.441, 2.707, 19.858], [8.066, 4.074, 19.474], [7.294, 0.51, 16.301], [2.185, 1.009, 16.046], [6.593, 2.708, 16.526], [3.91, 4.25, 17.902], [10.438, 9.754, 17.954], [2.883, 4.304, 21.562], [2.933, 6.056, 23.516], [2.93, 2.559, 23.523], [9.55, 6.05, 22.048], [9.248, 6.313, 16.191], [1.504, 9.639, 19.351], [3.999, 6.094, 19.807], [9.546, 9.553, 22.052], [6.881, 0.796, 23.152], [3.34, 10.038, 15.572], [5.739, 6.05, 23.572], [4.3, 6.053, 22.043], [8.865, 6.028, 19.809], [0.162, 4.301, 21.764], [1.425, 5.978, 19.349], [5.684, 0.589, 17.641], [1.637, 4.304, 23.15], [4.295, 9.553, 22.05], [5.735, 9.549, 23.578], [2.883, 0.81, 21.568], [5.855, 7.406, 14.228], [1.735, 5.818, 15.999], [5.963, 1.177, 14.653], [5.424, 2.84, 15.063], [3.349, 1.429, 17.783], [9.087, 7.768, 12.001], [6.32, 4.516, 18.641], [8.044, 0.728, 19.646], [0.165, 2.785, 18.525], [0.861, 9.86, 16.171], [8.268, 4.31, 15.748], [7.902, 7.501, 16.567], [1.23, 1.979, 14.595], [2.947, 4.468, 16.299], [1.114, 7.794, 17.699], [6.882, 9.017, 16.502], [3.595, 3.953, 11.697], [6.887, 9.737, 19.623], [2.33, 8.199, 15.774], [5.67, 5.897, 14.981]]}, "structure_after_r2SCAN": {"cell_angstrom": [10.5, 10.5, 29.0], "elements": "O O Si O O Si O O O O Si Si O Si O O Si Si Si O Si O O O Si Si O O O O Si Si O O O O Si O O O O O Si O Si Si O Si O O O O Si O O O O O O O O Si O Si Si Si O O Si O O O O O Hf O O O O O O Hf Hf Hf Hf O Hf Hf O O O O O O O Hf O Hf O O O O O O Hf O Hf Hf O O Hf O Hf O O O O O Hf Hf Hf O O Hf O O O Hf O O O Hf Hf O O Hf O O O O Hf Hf O O O O O Al O O O Al Al O Y Al O Al O O O O Y Al", "tags": "10011100110111100111001010010100011010000001010000110001011001111111010121122121211112211111222221211221122211222122111111112222111221221211222211111111111111111111", "positions_angstrom": [[0.302, 8.982, 10.329], [4.109, 6.675, 7.548], [1.584, 4.051, 8.071], [8.404, 0.423, 14.436], [6.072, 7.748, 11.449], [1.87, 4.453, 11.27], [2.352, 7.379, 5.795], [8.678, 5.124, 7.688], [3.933, 2.417, 9.908], [8.266, 3.751, 9.648], [1.629, 8.667, 6.516], [7.644, 7.699, 11.033], [1.074, 8.277, 12.692], [1.772, 9.076, 9.641], [7.21, 0.544, 12.045], [1.655, 8.47, 8.142], [7.398, 9.168, 8.604], [2.257, 7.406, 11.903], [8.598, 0.746, 12.872], [4.829, 2.148, 12.358], [3.836, 0.393, 6.373], [2.869, 3.189, 7.603], [3.586, 7.39, 12.848], [0.127, 3.354, 7.907], [5.128, 8.06, 12.729], [7.943, 5.652, 6.324], [7.91, 9.407, 5.504], [8.296, 0.445, 17.288], [6.96, 10.434, 7.684], [2.707, 8.058, 10.502], [5.672, 6.67, 7.968], [6.789, 10.482, 6.063], [5.194, 10.15, 5.823], [2.43, 10.554, 9.827], [4.904, 9.623, 12.802], [5.534, 3.272, 6.73], [10.231, 8.859, 11.851], [0.074, 8.82, 6.028], [6.182, 8.06, 8.664], [6.534, 6.389, 6.637], [7.602, 4.289, 5.452], [2.514, 9.981, 6.121], [3.943, 3.288, 6.374], [4.999, 10.784, 10.699], [9.007, 8.393, 6.23], [5.569, 0.555, 12.3], [3.984, 0.674, 7.979], [2.973, 6.073, 6.542], [8.116, 2.613, 7.355], [3.692, 1.853, 5.619], [0.879, 3.532, 12.122], [1.673, 4.304, 9.677], [9.042, 3.619, 8.203], [3.614, 4.779, 5.72], [7.008, 1.477, 5.419], [7.804, 6.154, 10.523], [8.846, 6.849, 5.677], [1.575, 5.982, 11.705], [9.894, 3.975, 14.418], [8.65, 8.45, 7.828], [5.913, 5.393, 8.936], [3.893, 0.805, 9.615], [9.153, 2.252, 12.676], [-0.003, 2.913, 13.366], [4.595, 3.228, 11.148], [7.035, 4.814, 9.996], [7.866, 9.08, 10.138], [6.02, 3.961, 10.943], [7.038, 2.917, 6.189], [9.81, 10.299, 12.337], [1.665, 5.462, 7.293], [9.062, 3.944, 17.304], [0.149, 5.973, 23.004], [6.004, 7.327, 18.204], [2.295, 4.209, 18.91], [7.789, 7.714, 20.995], [5.068, 0.719, 21.19], [6.457, 5.968, 16.004], [7.833, 2.463, 22.949], [3.661, 9.488, 19.26], [0.143, 2.473, 23.009], [5.061, 9.183, 17.801], [2.141, 7.687, 18.772], [0.049, 5.704, 16.743], [4.786, 5.892, 17.413], [0.142, 9.476, 23.01], [6.541, 4.214, 22.577], [7.761, 7.894, 18.978], [9.03, 9.555, 19.377], [5.984, 4.204, 13.934], [3.984, 5.665, 15.444], [3.5, 7.726, 17.22], [7.789, 4.212, 20.991], [7.833, 9.46, 22.955], [5.068, 4.219, 21.187], [1.291, 7.724, 22.581], [-0.182, 0.721, 21.193], [2.115, 0.859, 18.928], [2.539, 7.73, 20.994], [3.742, 2.488, 19.386], [0.455, 1.111, 17.381], [7.789, 0.711, 20.997], [5.068, 7.722, 21.189], [9.053, 2.368, 19.307], [4.995, 2.422, 17.682], [-0.184, 7.724, 21.194], [3.953, 2.47, 21.476], [6.539, 7.715, 22.58], [8.63, 8.138, 17.196], [3.444, 2.9, 14.973], [1.289, 0.724, 22.584], [7.838, 5.958, 22.95], [9.204, 2.468, 21.478], [6.61, 2.1, 18.875], [5.392, 2.467, 23.004], [2.584, 9.475, 22.954], [1.095, 3.828, 17.063], [1.109, 2.609, 19.306], [7.739, 3.978, 18.919], [6.891, 0.399, 15.713], [1.902, 0.889, 15.562], [6.261, 2.575, 15.937], [3.586, 4.152, 17.328], [10.078, 9.666, 17.368], [2.54, 4.222, 20.991], [2.589, 5.974, 22.945], [2.587, 2.477, 22.952], [9.206, 5.968, 21.478], [8.917, 6.237, 15.584], [1.159, 9.526, 18.762], [3.654, 5.981, 19.261], [9.202, 9.471, 21.481], [6.538, 0.714, 22.581], [3.086, 9.929, 15.137], [5.396, 5.968, 23.001], [3.956, 5.971, 21.472], [8.532, 5.943, 19.262], [-0.182, 4.219, 21.193], [1.092, 5.852, 18.74], [5.346, 0.496, 17.117], [1.294, 4.222, 22.579], [3.952, 9.471, 21.479], [5.391, 9.467, 23.007], [2.539, 0.728, 20.997], [5.916, 7.26, 13.879], [1.502, 5.724, 15.426], [5.746, 0.982, 14.053], [5.114, 2.648, 14.306], [3.025, 1.357, 17.259], [8.942, 7.868, 12.033], [5.977, 4.398, 18.119], [7.698, 0.616, 19.057], [-0.156, 2.691, 17.961], [0.565, 9.763, 15.624], [7.945, 4.175, 15.244], [7.553, 7.404, 15.959], [0.92, 1.823, 14.114], [2.689, 4.358, 15.715], [0.741, 7.667, 17.12], [6.49, 8.904, 15.982], [3.448, 4.251, 11.646], [6.551, 9.638, 19.06], [2.018, 8.11, 15.244], [5.44, 5.736, 14.526]]}, "run_times": ["melt and quench of 2 cells with the learned potential PET-MAD, 64 runs (164 atoms): 2,008 to 5,995 s each on 4 vCPUs (AMD EPYC, Intel Xeon).", "r²SCAN relaxation, 128 runs (164 atoms): 88 to 833 s each on 16 vCPUs (AMD EPYC, Intel Xeon).", "HSE06 single point, 4 runs (164 atoms): 411 to 614 s each on 16 vCPUs (AMD EPYC)."]}